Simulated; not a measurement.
{"formula": "Ba2Ti11O24", "space_group": "P1", "property": "surface energy and band edges", "of": {"face": "(1 -2 0)", "terminations": ["half a plane of O, with 6 O at 0.79 Å and Ti5O3 at 1.20 Å beneath it as cut", "half a plane of O, with 5 O at 0.82 Å beneath it as cut"]}, "method": {"name": "r²SCAN on a slab", "program": "dft"}, "notes": ["The cut leaves half of one plane on each side, and a face that ends in a whole plane can have very different values.", "The cut breaks 8.4 Ba–O (2.74 to 3.33 Å) and 8.4 Ti–O (1.86 to 2.10 Å) bonds per nm², for the two new faces together.", "The slab's two sides differ, so its energy and stress are their means, and any pair of numbers is in the order of the terminations.", "The slab is bare and stoichiometric. A learned potential (PET-OMat) chose its cut.", "The remaining notes are on the crystal's structure and ground state.", "In a wide-gap oxide of Ti, V, Nb, Ta, Mo or W, the gap in r²SCAN is typically 0 to 15% below the measured edge of absorption, by our tests."], "caution": "Some of these results are doubtful; see the notes after them.", "structure": {"cell": {"a": 7.144, "b": 7.418, "c": 8.898, "alpha": 77.91, "beta": 77.63, "gamma": 84.85}, "sites": [["Ba", "1a", -0.0036, -0.0166, 0.0109], ["Ba", "1a", 0.0157, 0.0104, 0.4391], ["Ti", "1a", 0.2054, 0.5427, 0.7561], ["Ti", "1a", 0.2117, 0.541, 0.4204], ["Ti", "1a", 0.2197, 0.5194, 0.0925], ["Ti", "1a", 0.5, 0.1664, 0.9462], ["Ti", "1a", 0.4989, 0.1859, 0.6048], ["Ti", "1a", 0.5209, 0.1694, 0.2651], ["Ti", "1a", 0.5349, 0.8195, 0.4817], ["Ti", "1a", 0.5348, 0.8181, 0.8375], ["Ti", "1a", 0.8258, 0.4906, 0.3245], ["Ti", "1a", 0.8278, 0.4848, 0.004], ["Ti", "1a", 0.8415, 0.4577, 0.6691], ["O", "1a", 0.0464, 0.641, 0.931], ["O", "1a", 0.0474, 0.6461, 0.603], ["O", "1a", 0.0544, 0.6497, 0.2641], ["O", "1a", 0.3218, 0.3952, 0.5963], ["O", "1a", 0.3264, 0.395, 0.9247], ["O", "1a", 0.3398, 0.4068, 0.2626], ["O", "1a", 0.3632, 0.0905, 0.1489], ["O", "1a", 0.3655, 0.0658, 0.8159], ["O", "1a", 0.3735, 0.0702, 0.4731], ["O", "1a", 0.3507, 0.7287, 0.0121], ["O", "1a", 0.3564, 0.7392, 0.3896], ["O", "1a", 0.3777, 0.7274, 0.6969], ["O", "1a", 0.6486, 0.2859, 0.7236], ["O", "1a", 0.6595, 0.2865, 0.4011], ["O", "1a", 0.6694, 0.2695, 0.0569], ["O", "1a", 0.6514, 0.9482, 0.6178], ["O", "1a", 0.6678, 0.9567, 0.9271], ["O", "1a", 0.6882, 0.9641, 0.2993], ["O", "1a", 0.7062, 0.6075, 0.8319], ["O", "1a", 0.7131, 0.618, 0.4952], ["O", "1a", 0.7141, 0.6061, 0.1613], ["O", "1a", 0.9808, 0.3551, 0.8253], ["O", "1a", 0.9846, 0.3567, 0.1634], ["O", "1a", 0.9841, 0.3625, 0.4936]], "relaxed_in": "r²SCAN", "starting_structure": "a calculated one from the Materials Project", "slab": {"atoms": 222, "thickness_A": 18.9, "surface_cell": {"a": 8.9, "b": 16.59, "gamma": 75.0}}}, "values": {"mean_surface_energy_J_per_m2": null, "ionisation_energy_eV": null, "electron_affinity_eV": null}, "ground_state": {"method": "r²SCAN", "program": "dft", "energy_above_hull_meV_per_atom": 29, "magnetic_order": "none"}, "notes_on_the_results": {"notes": ["As cut, the slab has an electric field inside, from a polar cut or from charge that passes between its sides, and it wasn't relaxed. Another termination of this face needn't have one. Such a field tilts a slab's levels, and makes its energy depend on its thickness. So its figures are unreliable, and none is given as a value."], "on_the_method": {"known_error": "None applies, since it gives no value."}}, "run_times": {"this_property": ["The learned potential PET-OMat, first guess at the structure, which DFT may not use (37 atoms): 13 s on 4 vCPUs (AMD EPYC).", "The learned potential PET-OMat, screening and relaxations of candidate slabs, 8 runs: from 12 s (at most 128 atoms) to 9.4 min (at most 128 atoms, 12 faces) on 16 vCPUs (AMD EPYC), summing to 33 min.", "r²SCAN single point, 19 runs: from 17 s (37 atoms, 30 k-points) to 7.8 min (111 atoms, 56 k-points, cell with vacuum) on 16 vCPUs (AMD EPYC), summing to 54 min.", "r²SCAN single point, 2 runs (222 atoms, 28 k-points, cell with vacuum): 11 to 13 min each on 32 vCPUs (AMD EPYC).", "r²SCAN single point with band energies (37 atoms, 18 k-points, bands at 1 k-point): 12 s on 16 vCPUs (AMD EPYC).", "HSE06 single point with band energies (37 atoms, 18 k-points, bands at 5 k-points): 79 s on 16 vCPUs (AMD EPYC).", "Together these used 37 vCPU-hours.", "These runs were for 8 cuts of its faces together."]}}